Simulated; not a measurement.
{"step": "Si2Cl6* → SiCl2SiCl3* + Cl*", "face": "ZrSi₂(021)", "about": "Part of a network of reactions for the thermal atomic layer deposition of ZrSi2 on itself. The slab was cut from the crystal at rev-vdW-DF2's lattice (a = 3.698, b = 14.789, c = 3.674 Å), and is 8.9 Å thick, with its lowest 56% of atoms held and Si outermost. In rev-vdW-DF2 it had the lowest surface energy, by only 2.8%, of 36 endings of 9 low-index faces that aren't polar, each in its smallest cell, at chemical potentials midway between those of the film's equilibria with its two neighbouring solids. In rev-vdW-DF2's tests of this slab with Cl, CO and an adatom, a finer k-mesh than the energies' moved an energy of adsorption by up to 0.02 eV (1.3%), a wider cell (where the site was the same) by 0.03 eV (2.3%), and more held layers by 0.10 eV (7.1%), where the percentages are of those energies' mean size. By rev-vdW-DF2's static energies this ending would take up more Si even at the film's Si-poor limit, so a lone fragment here binds to a face that would probably be partly covered.", "method": "Plane-wave PAW DFT in our DFT code. rev-vdW-DF2 made the structures and vibrations, from starts that learned potentials proposed, and r²SCAN+rVV10, optB88-vdW and RPBE are single points on those structures. optB88-vdW is close kin to rev-vdW-DF2, so their agreement shows little, and RPBE has no dispersion, so it binds large fragments too weakly. A star marks what is adsorbed. Each fragment is alone in its cell on a clean face, where a film that grows is crowded and rough. Energies are electronic, with no zero-point energy unless they say so. The slab is Zr18Si36, with its lowest 30 atoms held, in a cell of 0.92 nm² by 27.5 Å, with a dipole correction. Its k-mesh is 2×2 shifted for structures and 3×3 for energies, which are extrapolated from a Gaussian smearing of 0.2 eV. Each energy had a search for lower electronic states. rev-vdW-DF2's also tested for a magnet, and the other methods have spin only where it found one. Wavenumbers are with the slab held still, so by the reduced mass the stretch of a bond to one of its atoms is too low, by up to about half where that atom is much the lighter. Reactants and products are each at their lowest found, and apart, from runs that aren't among those timed here. For a metal complex that any cycle doses, a whole silane, H2, O2, O3 and N2O, that is only among the forms in which it lands from the gas. Free molecules and solids were relaxed in rev-vdW-DF2 too, in cells and meshes of their own, and each method has one cutoff for them and the slab. Atoms count as bonded within 1.22 times the sum of their covalent radii plus 0.1 Å, and hollows of different stacking aren't told apart.", "search": "The learned potential PET-MAD began 18 scans and 40 guesses with the bonds half made, and refined the lowest, which it also tried at 24 other places. Another learned potential climbed from 32 copies of the lowest tops. DFT tried 3 of the lowest paths, and a lower one may exist. Moves between sites and conformers are taken to be faster than the step. One calculator jumped between all these structures, which is the likely cause of any warning on its trajectory's energy.", "known_errors": ["Against 15 barriers of small molecules on Ru, Rh, Ir and NiAl, derived from measurements (three are those of functionals that match molecular beams, one of them RPBE), the mean absolute error was 0.41 eV (46% of the mean size) in rev-vdW-DF2, 0.50 (55%) in r²SCAN+rVV10, 0.35 (39%) in optB88-vdW and 0.16 (18%) in RPBE. On average rev-vdW-DF2 put the 7 from the gas 0.56 eV (77%) too low, the 5 splittings on the surface 0.29 eV (31%) too low and the 3 recombinations 0.28 eV (22%) too high. In rev-vdW-DF2, 29 differences between them of over 0.2 eV (0.87 on average) were 58% off, and 86% had the right sign. So rev-vdW-DF2 missed our pass mark (0.2 eV and 25%, with differences under 50% off and 85% right in sign). RPBE met it. Trends between faces are barely tested. No measured case had a halogen, a precursor or a large ligand, or was on Mo or a silicide.", "A random 162 steps were searched again on PET-MAD alone, about three times as hard and from another seed. In rev-vdW-DF2 its top was over 0.1 eV lower (about 14% of a typical barrier) in 24, and that much higher in 11. Only 10 of the lower ones were converged saddles that lead to the products, and those were at most 0.5 eV lower.", "As a test of the program alone, VASP made r²SCAN+rVV10 single points on the same structures for 1099 steps of smaller fragments without spin. Its barriers differed from our DFT code's by a mean 0.004 eV (0.6% of their mean size), and by at most 0.03."], "outcome": "The top is a saddle that was converged on DFT's forces, with a negative curvature along its mode. DFT relaxations from its two sides gave the structures before and after it. Those could stop at 0.05 eV/Å, so either may be a shelf and no true minimum. It's the highest point of a path of several stages, not all of which DFT followed. The reactants are still whole on both sides of this saddle, so it only changes how they're bound. ", "top_above_the_reactants_eV": {"rev-vdW-DF2": 0.19, "r²SCAN+rVV10": 0.26, "optB88-vdW": 0.26, "RPBE": 0.74, "range": "0.55 eV, 152% of their mean size (0.07 eV without RPBE)"}, "top_above_the_free_molecule_eV": {"rev-vdW-DF2": -0.33, "r²SCAN+rVV10": -0.28, "optB88-vdW": -0.43, "RPBE": 1.2, "range": "1.63 eV, 291% of their mean size (0.15 eV without RPBE)", "signs": "differ, but only by RPBE's"}, "reaction_energy_eV": {"rev-vdW-DF2": -1.69, "r²SCAN+rVV10": -1.73, "optB88-vdW": -1.56, "RPBE": -0.96, "range": "0.77 eV, 52% of their mean size (0.17 eV without RPBE)", "signs": "agree"}, "rates": {"about": "By transition-state theory, at kT/h over the highest in free energy of the top and the two sides, with no tunnelling, diffusion or count of equivalent paths. Where two fragments meet, a constant is per site, and is to be multiplied by both coverages. The adsorbate's atoms vibrate harmonically on a rigid slab, with imaginary modes and those under 50 cm⁻¹ raised to that, which understates the entropy of what is loosely bound.", "°C": [200, 300, 400], "forward": {"rev-vdW-DF2_zero_point_change_to_the_top_eV": -0.02, "rev-vdW-DF2_prefactor_over_the_top_at_300_°C_per_s": "9.0e+11", "log10_rate_constant_per_s": {"rev-vdW-DF2": [10.1, 10.4, 10.6], "r²SCAN+rVV10": [9.4, 9.8, 10.2], "optB88-vdW": [9.3, 9.8, 10.1], "RPBE": [4.3, 5.6, 6.6], "range": [5.8, 4.8, 4.0], "range_without_RPBE": [0.8, 0.6, 0.5]}}, "backward": {"rev-vdW-DF2_zero_point_change_to_the_top_eV": 0.0, "rev-vdW-DF2_prefactor_over_the_top_at_300_°C_per_s": "2.7e+12", "log10_rate_constant_per_s": {"rev-vdW-DF2": [-7.7, -4.2, -1.7], "r²SCAN+rVV10": [-8.8, -5.1, -2.5], "optB88-vdW": [-7.0, -3.6, -1.2], "RPBE": [-5.7, -2.5, -0.3], "range": [3.1, 2.6, 2.2], "range_without_RPBE": [1.8, 1.5, 1.3]}}, "from_the_gas": {"about": "Of an ideal gas that is trapped at every collision, and then either leaves or takes this step, on 15 sites a nm².", "collisions_per_site_and_s_at_10_Pa": [4900.0, 4500.0, 4100.0], "log10_chance_per_collision": {"rev-vdW-DF2": [-2.1, -2.5, -2.7], "r²SCAN+rVV10": [-2.6, -2.9, -3.1], "optB88-vdW": [-1.0, -1.6, -2.0], "RPBE": [-18.3, -15.9, -14.2], "range": [17.3, 14.3, 12.2], "range_without_RPBE": [1.6, 1.3, 1.1]}}}, "in_rev-vdW-DF2": {"apart": {"Si2Cl6*": "no bond to the slab", "Cl*": "Cl to 1 Si and 1 Zr", "SiCl2SiCl3*": "Cl to 1 Zr (×2); Si to 1 Si"}, "along_the_path": {"before": {"eV_against_the_top_on_the_structures_mesh": -0.17, "parting_Si5–Cl7_Å": 2.05, "bonded": "no bond to the slab"}, "top": {"eV_against_the_top_on_the_structures_mesh": 0.0, "parting_Si5–Cl7_Å": 2.11, "bonded": "Cl to 1 Zr (×2)"}, "after": {"eV_against_the_top_on_the_structures_mesh": -0.08, "parting_Si5–Cl7_Å": 2.2, "bonded": "Si to 1 Si; Cl to 1 Zr (×2)"}}, "at_the_top": {"bonds_to_the_slab_Å": {"Cl6–Zr(s)": [3.14], "Cl7–Zr(s)": [3.13]}, "own_bonds_Å": {"Cl1–Si2": 2.06, "Si2–Cl3": 2.06, "Si2–Cl4": 2.05, "Si2–Si5": 2.38, "Si5–Cl6": 2.11, "Si5–Cl7": 2.11, "Si5–Cl8": 2.08}, "bader_charge_e": -0.29, "bader_charges_e": {"Cl1": -0.74, "Si2": 2.13, "Cl3": -0.74, "Cl4": -0.71, "Si5": 1.96, "Cl6": -0.74, "Cl7": -0.74, "Cl8": -0.71}, "work_function_eV": {"clean": 4.95, "with_it": 4.88}, "d_band_centre_of_the_bonded_atoms_when_clean_eV": 1.29, "largest_move_of_a_slab_atom_Å": 0.09, "wavenumbers_cm-1": "54i 20 22 31 39 55 82 89 96 99 127 136 159 174 177 200 219 294 401 479 484 529 540 556", "structure_Å": "Cl1 0.00 0.00 2.51; Si2 -1.72 -0.89 3.22; Cl3 -1.88 -2.82 2.52; Cl4 -1.50 -1.02 5.26; Si5 -3.65 0.39 2.68; Cl6 -3.33 2.33 1.90; Cl7 -5.32 -0.63 1.89; Cl8 -4.41 0.89 4.55; Zr(s) -2.94 2.15 -1.21; Zr(s) -5.00 -0.92 -1.21"}}, "notes": ["Si2Cl6* is taken as it lands from the gas, with no full bond from its Si to the slab. A form with one may be much lower, and may be the one in which it lands on another face.", "In RPBE the reactant lies above the free molecule at this structure, so that method's rates here mean little."], "run_times": ["a search for a fragment's poses with the learned potential PET-MAD (62 atoms): 266 s on 16 vCPUs (Intel Xeon).", "a search for a step's saddles with the learned potential PET-MAD (62 atoms): 1,174 s on 16 vCPUs (Intel Xeon).", "rev-vdW-DF2 search for a saddle and its ends in our DFT code, with the learned potential PET-MAD choosing the steps, 2 runs (62 atoms): 582 to 2,290 s each on 16 vCPUs (Intel Xeon).", "rev-vdW-DF2 relaxation of a slab in our DFT code (54 atoms): 18 s on 16 vCPUs (AMD EPYC).", "rev-vdW-DF2 single point on a slab in our DFT code, with a search for lower electronic states, 3 runs (54 to 62 atoms): 10 to 330 s each on 16 vCPUs (AMD EPYC, Intel Xeon).", "r²SCAN+rVV10 single point on a slab in our DFT code, with a search for lower electronic states, 2 runs (54 to 62 atoms): 69 to 227 s each on 16 vCPUs (AMD EPYC, Intel Xeon).", "optB88-vdW single point on a slab in our DFT code, with a search for lower electronic states, 2 runs (54 to 62 atoms): 36 to 75 s each on 16 vCPUs (AMD EPYC, Intel Xeon).", "RPBE single point on a slab in our DFT code, with a search for lower electronic states, 2 runs (54 to 62 atoms): 42 to 48 s each on 16 vCPUs (Intel Xeon).", "searches for saddles and their ends with a learned potential, and not DFT (62 atoms): 12 s on one shared H100.", "rev-vdW-DF2 force constants of an adsorbate by finite differences in our DFT code, 2 runs (62 atoms): 207 to 375 s each on 16 vCPUs (Intel Xeon)."]}